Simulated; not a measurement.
{"step": "Ir(cyclo[C(CHCH3)CHCHCHCH])(cod)* → Ir(cod)* + cyclo[C(CHCH3)CHCHCHCH]*", "abbreviations": {"cod": "1,5-cyclooctadiene, C8H12"}, "face": "Ir(111)", "about": "Part of a network of reactions for the thermal atomic layer deposition of Ir on itself. The slab was cut from the crystal at rev-vdW-DF2's lattice (a = 3.859 Å), and is 11.1 Å thick, with its lowest 67% of atoms held. In rev-vdW-DF2's tests of this slab with Cl, CO and an adatom, a finer k-mesh than the energies' moved an energy of adsorption by up to 0.02 eV (1.0%), a wider cell (where the site was the same) by 0.05 eV (2.3%), and more held layers by 0.06 eV (2.9%), where the percentages are of those energies' mean size.", "method": "Plane-wave PAW DFT in our DFT code. rev-vdW-DF2 made the structures and vibrations, from starts that learned potentials proposed, and r²SCAN+rVV10, optB88-vdW and RPBE are single points on those structures. optB88-vdW is close kin to rev-vdW-DF2, so their agreement shows little, and RPBE has no dispersion, so it binds large fragments too weakly. A star marks what is adsorbed. Each fragment is alone in its cell on a clean face, where a film that grows is crowded and rough. Energies are electronic, with no zero-point energy unless they say so. The slab is Ir150, with its lowest 100 atoms held, in a cell of 1.61 nm² by 30 Å, with a dipole correction. Its k-mesh is 2×2 shifted for structures and 3×3 shifted for energies, which are extrapolated from a Gaussian smearing of 0.2 eV. Each energy had a search for lower electronic states. rev-vdW-DF2's also tested for a magnet, and the other methods have spin only where it found one. Wavenumbers are with the slab held still, so by the reduced mass the stretch of a bond to one of its atoms is too low, by up to about half where that atom is much the lighter. Reactants and products are each at their lowest found, and apart, from runs that aren't among those timed here. Atoms count as bonded within 1.22 times the sum of their covalent radii plus 0.1 Å, and hollows of different stacking aren't told apart.", "search": "The learned potential PET-MAD began 32 scans, and refined the lowest, which it also tried at 24 other places. Another learned potential climbed from 32 copies of the lowest tops. DFT tried 2 of the lowest paths, and a lower one may exist. Moves between sites and conformers are taken to be faster than the step. One calculator jumped between all these structures, which is the likely cause of any warning on its trajectory's energy.", "known_errors": ["Against 15 barriers of small molecules on Ru, Rh, Ir and NiAl, derived from measurements (three are those of functionals that match molecular beams, one of them RPBE), the mean absolute error was 0.41 eV (46% of the mean size) in rev-vdW-DF2, 0.50 (55%) in r²SCAN+rVV10, 0.35 (39%) in optB88-vdW and 0.16 (18%) in RPBE. On average rev-vdW-DF2 put the 7 from the gas 0.56 eV (77%) too low, the 5 splittings on the surface 0.29 eV (31%) too low and the 3 recombinations 0.28 eV (22%) too high. In rev-vdW-DF2, 29 differences between them of over 0.2 eV (0.87 on average) were 58% off, and 86% had the right sign. So rev-vdW-DF2 missed our pass mark (0.2 eV and 25%, with differences under 50% off and 85% right in sign). RPBE met it. Trends between faces are barely tested. No measured case had a halogen, a precursor or a large ligand, or was on Mo or a silicide.", "In all 26 whole reactions that were checked against tabulated enthalpies (of metal halides, carbonyls and RuO₄), all four methods put the way from the gaseous precursor to the film too far uphill, by a mean 1.6 to 1.9 eV a molecule (47% to 57% of the mean size). Their spread doesn't show this error, and how it's shared among the steps is unknown.", "A random 162 steps were searched again on PET-MAD alone, about three times as hard and from another seed. In rev-vdW-DF2 its top was over 0.1 eV lower (about 14% of a typical barrier) in 24, and that much higher in 11. Only 10 of the lower ones were converged saddles that lead to the products, and those were at most 0.5 eV lower.", "As a test of the program alone, VASP made r²SCAN+rVV10 single points on the same structures for 1099 steps of smaller fragments without spin. Its barriers differed from our DFT code's by a mean 0.004 eV (0.6% of their mean size), and by at most 0.03."], "outcome": "The top is a saddle that was converged on DFT's forces, with a negative curvature along its mode. DFT relaxations from its two sides gave the structures before and after it. Those could stop at 0.05 eV/Å, so either may be a shelf and no true minimum.", "top_above_the_reactants_eV": {"rev-vdW-DF2": 0.37, "r²SCAN+rVV10": 0.43, "optB88-vdW": 0.34, "RPBE": 0.27, "range": "0.16 eV, 45% of their mean size (0.09 eV without RPBE)"}, "reaction_energy_eV": {"rev-vdW-DF2": -0.49, "r²SCAN+rVV10": -0.54, "optB88-vdW": -0.5, "RPBE": -0.87, "range": "0.38 eV, 63% of their mean size (0.05 eV without RPBE)", "signs": "agree"}, "rates": {"about": "By transition-state theory, at kT/h over the highest in free energy of the top and the two sides, with no tunnelling, diffusion or count of equivalent paths. Where two fragments meet, a constant is per site, and is to be multiplied by both coverages. The adsorbate's atoms vibrate harmonically on a rigid slab, with imaginary modes and those under 50 cm⁻¹ raised to that, which understates the entropy of what is loosely bound.", "°C": [200, 300, 400], "forward": {"rev-vdW-DF2_zero_point_change_to_the_top_eV": -0.06, "rev-vdW-DF2_prefactor_over_the_top_at_300_°C_per_s": "1.7e+13", "log10_rate_constant_per_s": {"rev-vdW-DF2": [9.9, 10.6, 11.0], "r²SCAN+rVV10": [9.2, 10.0, 10.5], "optB88-vdW": [10.2, 10.8, 11.2], "RPBE": [11.0, 11.4, 11.8], "range": [1.8, 1.4, 1.3], "range_without_RPBE": [1.0, 0.8, 0.7]}}, "backward": {"rev-vdW-DF2_zero_point_change_to_the_top_eV": -0.04, "rev-vdW-DF2_prefactor_over_the_top_at_300_°C_per_s": "1.8e+12", "log10_rate_constant_per_s": {"rev-vdW-DF2": [3.6, 5.1, 6.2], "r²SCAN+rVV10": [2.3, 4.1, 5.3], "optB88-vdW": [3.8, 5.3, 6.3], "RPBE": [0.6, 2.6, 4.1], "range": [3.2, 2.7, 2.2], "range_without_RPBE": [1.5, 1.2, 1.0]}}}, "in_rev-vdW-DF2": {"apart": {"Ir(cyclo[C(CHCH3)CHCHCHCH])(cod)*": "Ir to 3 Ir; C to 1 Ir (×5)", "Ir(cod)*": "Ir to 3 Ir", "cyclo[C(CHCH3)CHCHCHCH]*": "C to 1 Ir (×5)"}, "along_the_path": {"before": {"eV_against_the_top_on_the_structures_mesh": -0.37, "parting_Ir1–C11_Å": 2.13, "bonded": "Ir to 3 Ir; C to 1 Ir (×5)"}, "top": {"eV_against_the_top_on_the_structures_mesh": 0.0, "parting_Ir1–C11_Å": 2.54, "bonded": "Ir to 3 Ir; C to 1 Ir (×5)"}, "after": {"eV_against_the_top_on_the_structures_mesh": -0.65, "parting_Ir1–C11_Å": 3.2, "bonded": "Ir to 3 Ir; C to 1 Ir (×5)"}}, "at_the_top": {"bonds_to_the_slab_Å": {"Ir1–Ir(s)": [2.53, 2.72, 2.78], "C6–Ir(s)": [2.16], "C8–Ir(s)": [2.38], "C9–Ir(s)": [2.2], "C13–Ir(s)": [2.16], "C15–Ir(s)": [2.12]}, "own_bonds_Å": {"C2–C6": 1.52, "C6–C8": 1.47, "C8–C9": 1.45, "C9–C11": 1.48, "C11–C13": 1.47, "C8–C15": 1.48, "C13–C15": 1.51, "Ir1–C17": 2.18, "Ir1–C19": 2.16, "C17–C19": 1.42, "C19–C21": 1.52, "C21–C24": 1.54, "Ir1–C27": 2.18, "C24–C27": 1.51, "Ir1–C29": 2.18, "C27–C29": 1.42, "C29–C31": 1.53, "C17–C34": 1.51, "C31–C34": 1.54}, "bader_charge_e": 0.06, "bader_charges_e": {"Ir1": 0.32, "C2": 0.03, "C6": -0.06, "C8": -0.07, "C9": -0.08, "C11": -0.09, "C13": -0.09, "C15": -0.09, "C17": -0.09, "C19": -0.07, "C21": 0.05, "C24": 0.05, "C27": -0.08, "C29": -0.1, "C31": 0.05, "C34": 0.05}, "work_function_eV": {"clean": 5.75, "with_it": 4.39}, "d_band_centre_of_the_bonded_atoms_when_clean_eV": -2.13, "largest_move_of_a_slab_atom_Å": 0.13, "wavenumbers_cm-1": "203i 41 57 65 72 91 107 121 146 176 192 220 234 239 256 271 279 295 335 342 367 388 419 445 471 479 495 498 562 593 629 651 673 679 766 775 794 806 823 836 849 857 860 873 879 900 922 941 954 954 958 965 973 979 995 1013 1021 1046 1051 1074 1125 1142 1156 1164 1182 1190 1212 1213 1221 1233 1275 1276 1279 1305 1314 1315 1340 1341 1348 1360 1406 1410 1419 1423 1433 1436 1445 1460 2876 2894 2911 2926 2926 2940 2943 2950 2951 2957 2975 2984 2991 2997 2998 3006 3015 3036 3060 3083", "structure_Å": "Ir1 0.00 0.00 2.18; C2 6.21 1.93 3.00; H3 7.23 2.33 2.95; H4 5.94 1.77 4.06; H5 5.53 2.71 2.59; C6 6.10 0.62 2.23; H7 6.83 -0.12 2.59; C8 4.77 0.02 2.12; C9 3.47 0.65 2.27; H10 3.36 1.65 2.68; C11 2.48 -0.41 2.58; H12 2.00 -0.41 3.56; C13 3.09 -1.68 2.17; H14 2.76 -2.60 2.67; C15 4.58 -1.45 2.05; H16 5.24 -2.07 2.68; C17 0.39 1.46 3.75; H18 1.17 2.16 3.39; C19 -0.91 1.66 3.22; H20 -1.01 2.48 2.49; C21 -2.19 1.32 3.96; H22 -2.97 2.04 3.67; H23 -2.03 1.45 5.05; C24 -2.69 -0.11 3.66; H25 -3.41 -0.07 2.83; H26 -3.24 -0.53 4.53; C27 -1.58 -1.05 3.25; H28 -1.91 -1.91 2.65; C29 -0.36 -1.21 3.96; H30 0.16 -2.16 3.82; C31 -0.09 -0.50 5.29; H32 -1.05 -0.34 5.81; H33 0.51 -1.16 5.93; C34 0.64 0.85 5.11; H35 0.35 1.56 5.90; H36 1.73 0.70 5.24; Ir(s) -0.30 -1.67 0.05; Ir(s) -1.66 0.69 0.05; Ir(s) 1.06 0.75 0.00; Ir(s) 6.54 0.73 0.12; Ir(s) 3.77 0.75 0.10; Ir(s) 2.42 -1.72 0.12; Ir(s) 5.16 -1.72 0.04"}}, "notes": ["Whatever has over nine atoms other than H is in a wider cell than the rest. Each energy is taken against its own cell's clean slab."], "doubts": ["Some of these results are doubtful; see the notes after them."], "notes_on_the_results": {"doubts": ["Ir(cyclo[C(CHCH3)CHCHCHCH])(cod)* has a ring that lies on the slab, and holds its Ir by only one carbon, so it's well on the way to splitting."]}, "run_times": ["a search for a fragment's poses with the learned potential PET-MAD (186 atoms): 2,167 s on 16 vCPUs (AMD EPYC).", "a search for a step's saddles with the learned potential PET-MAD (186 atoms): 4,185 s on 16 vCPUs (AMD EPYC).", "rev-vdW-DF2 search for a saddle and its ends in our DFT code, with the learned potential PET-MAD choosing the steps (186 atoms): 2,451 s on 16 vCPUs (AMD EPYC).", "rev-vdW-DF2 relaxation of a slab in our DFT code (150 atoms): 177 s on 16 vCPUs (AMD EPYC).", "a run of our DFT code that needed more memory, 2 runs (150 to 186 atoms): 260 to 296 s each on 16 vCPUs (AMD EPYC).", "rev-vdW-DF2 single point on a slab in our DFT code, with a search for lower electronic states, 2 runs (150 to 186 atoms): 962 to 1,109 s each on 32 vCPUs (AMD EPYC).", "r²SCAN+rVV10 single point on a slab in our DFT code, with a search for lower electronic states, 2 runs (150 to 186 atoms): 475 to 1,044 s each on 16 vCPUs (AMD EPYC).", "optB88-vdW single point on a slab in our DFT code, with a search for lower electronic states, 2 runs (150 to 186 atoms): 189 to 396 s each on 16 vCPUs (AMD EPYC).", "RPBE single point on a slab in our DFT code, with a search for lower electronic states, 2 runs (150 to 186 atoms): 123 to 328 s each on 16 vCPUs (AMD EPYC).", "rev-vdW-DF2 single point on a slab in our DFT code, with a search for lower electronic states (150 atoms): 111 s on 16 vCPUs (AMD EPYC).", "searches for saddles and their ends with a learned potential, and not DFT (186 atoms): 23 s on one shared H100.", "rev-vdW-DF2 force constants of an adsorbate by finite differences in our DFT code, 6 runs (186 atoms): 2,890 to 3,473 s each on 16 vCPUs (AMD EPYC)."]}